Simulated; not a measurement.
{"formula": "AgIn5S8", "space_group": "F-43m", "property": "large polarons", "method": {"name": "r²SCAN, by Fröhlich's model and Feynman's solution of it, from the band masses, the Born charges and the vibrations at Γ", "program": "dft", "known_error": "In our tests on six simple semiconductors and halides, the electrons' coupling lay within 20% of the value that follows from measurements in five (listed by Devreese, arXiv:cond-mat/0004497) and was half of it in CuCl (whose measured phonon we took from memory), and holes, edges of d or f bands and compounds of Pb, Bi or Po weren't tested."}, "notes": ["Spin–orbit coupling is left out. Where an edge is made of the levels of In, other than s levels, it can change that carrier's mass severalfold, and the other values change with the mass.", "Masses are in electron masses, at the polar phonons' energy from each band edge, and α is the Fröhlich coupling. The model leaves out short-range forces, which can trap a carrier whatever its α.", "Here k is in the reciprocal vectors of the cell that is given.", "The remaining notes are on the crystal's structure and ground state.", "r²SCAN puts Cu's and Ag's filled d levels too high, so such a compound's gap is typically 0.6 to 1.1 eV too narrow, and can close."], "caution": "Some of these results are doubtful; see the notes after them.", "values": {"electron_frohlich_coupling": 0.45, "electron_polaron_binding_meV": 16, "electron_polaron_mass_m_e": 0.14, "hole_frohlich_coupling": null, "hole_polaron_binding_meV": null, "hole_polaron_mass_m_e": null, "mean_longitudinal_polar_phonon_meV": 36}, "structure": {"cell": {"a": 10.882}, "sites": [["Ag", "4a", 0, 0, 0], ["In", "4c", 0.25, 0.25, 0.25], ["In", "16e", 0.6309, 0.6309, 0.6309], ["S", "16e", 0.3839, 0.3839, 0.3839], ["S", "16e", 0.8676, 0.8676, 0.8676]], "relaxed_in": "r²SCAN", "starting_structure": "a calculated one from the Materials Project"}, "ground_state": {"method": "r²SCAN", "program": "dft", "energy_above_hull_meV_per_atom": 0, "magnetic_order": "none"}, "notes_on_the_results": {"notes": ["ε∞ is 7.06 and ε₀ is 13.1, and 1/ε∞ − 1/ε₀, as a mean over directions, is 0.0656. The longitudinal polar modes that screen most lie between 31 and 41 meV.", "Electrons, at Γ: the conductivity mass is 0.13, and α uses ⟨√m⟩² = 0.12. Summed over the polar modes, α is 0.45, and with a mean phonon of 36 meV the length √(ħ/2mω) is 29.3 Å. The polaron is bound by 16.2 meV, and its mass is 0.14.", "Holes, at a point near k = (0.4, 0.4, 0): the conductivity mass is 1.6, and α uses ⟨√m⟩² = 2.0. Summed over the polar modes, α is 1.82, and with a mean phonon of 36 meV the length √(ħ/2mω) is 7.3 Å. The polaron is bound by 67.0 meV, and its mass is 2.8. With the band's anisotropy, the coupling adds to the polaron's mass, to first order, as α = 2.92 would in a round band. By direction and band, the masses run from about 0.52 to 15 or more, so one mass stands for them only roughly. The band is no ellipsoid, and by a rough estimate its warping could change the polaron's mass by over a fifth. None of these numbers for the holes counts as a value, since in some directions their band turns back short of the energy at which its mass is fitted, so that the fitted masses jump from one direction to the next.", "Each band within 0.12 eV of an edge is calculated out to 0.4 Å⁻¹ from it, and interpolated smoothly between the calculated directions. The conductivity mass is from the carriers' mean squared speed in those bands, by Boltzmann's weights. Their kT is set to two fifths of the phonons' energy, so that a parabolic band's current would be carried at that energy.", "For the coupling and the range of masses, a band is taken as a parabola in each direction, which understates α and the polaron's mass where it flattens further out. Where it doesn't reach the phonons' energy, the parabola is fitted where it comes nearest to that, and is rough. In the coupling, a split-off band counts by its Boltzmann factor at 300 K, or is left out if it's over 0.04 eV away and flat in some direction. A polaron's mass is the conductivity mass times the factor that Feynman's whole solution gives for the ellipsoid that best fits its band.", "With so narrow a calculated gap, ε∞ and a light band's mass can be far off, and the polarons' values with them.", "The remaining notes are on the crystal's structure and ground state.", "Learned potentials relaxed some other structures of this formula and put them higher, and DFT didn't calculate them, so one may still be lower."]}, "run_times": {"this_property": ["r²SCAN DFPT Γ-point phonons, permittivity and Born charges with their ground state (14 atoms, 5×5×5 k-mesh, further k-points of its own for the field's response): 62 s on 16 vCPUs (AMD EPYC).", "r²SCAN single point with band energies, 2 runs (14 atoms, 4×4×4 k-mesh): 12 s (bands at 49 k-points) and 13 s (bands at 99 k-points) on 16 vCPUs (AMD EPYC).", "Together these used 23 vCPU-minutes."]}}